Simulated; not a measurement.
{"formula": "SrLaRh4", "space_group": "F-43m", "property": "surface energy and work function", "of": {"face": "(1 0 0)", "termination": "half a plane of La, with 2 Rh at 0.96 Å beneath it as cut"}, "method": {"name": "r²SCAN on a slab", "program": "dft", "known_error": "In our r²SCAN tests, work functions were 0.2 eV too low on average and up to 0.7 (37 faces of 16 crystals), and five elements' mean surface energies within 21% of measurement; compounds' are untested."}, "notes": ["The surface stress is rough: in our test on one face of a metal, it went from 0.8 to 1.9 N/m with the mesh and the thickness.", "The cut leaves half of one plane on each side, and a face that ends in a whole plane can have very different values.", "The cut breaks 20.4 La–Rh (3.18 Å), 13.6 Rh–Rh (2.71 Å), 13.6 Sr–Rh (3.18 Å) and 6.8 Sr–La (3.32 Å) bonds per nm², for the two new faces together.", "The slab is bare and stoichiometric. A learned potential (PET-OMat) chose its cut and starting positions, from which r²SCAN relaxed it. A reconstruction may have been missed, and no other thickness was tried."], "caution": "Some of these results are doubtful; see the notes after them.", "values": {"surface_energy_J_per_m2": 1.45, "work_function_eV": 3.14, "tensile_surface_stress_averaged_over_directions_N_per_m": 0.8, "outer_atoms_move_out_from_slab_middle_A": {"La": -0.41}}, "structure": {"cell": {"a": 7.673}, "sites": [["Sr", "4a", 0, 0, 0], ["La", "4c", 0.25, 0.25, 0.25], ["Rh", "16e", 0.625, 0.625, 0.625]], "relaxed_in": "r²SCAN", "starting_structure": "a calculated one from the Alexandria database", "slab": {"atoms": 48, "thickness_A": 15.3, "surface_cell": {"a": 7.67, "b": 7.67, "gamma": 90.0}}}, "ground_state": {"method": "r²SCAN", "program": "dft", "energy_above_hull_meV_per_atom": 0, "magnetic_order": "none"}, "notes_on_the_results": {"notes": ["Relaxing moves Sr atoms by up to 1.0 Å, so the values are of a face that has rearranged, and may no longer end as it was cut.", "Another cut of this face gives 1.53 J/m², as the mean of its two sides.", "Another cut of this face gives 1.49 J/m²."]}, "run_times": {"this_property": ["The learned potential PET-OMat, first guess at the structure, which DFT may not use (6 atoms): 10 s on 4 vCPUs (AMD EPYC).", "The learned potential PET-OMat, screening and relaxations of candidate slabs, 3 runs (at most 112 atoms): from 66 s (1 face) to 2.6 min (7 faces) on 16 vCPUs (AMD EPYC), summing to 5.0 min.", "r²SCAN relaxation in a fixed cell, 7 runs (cell with vacuum): from 25 s (24 atoms, 49 k-points, 5 steps) to 3.3 min (48 atoms, 28 k-points, 11 steps) on 16 vCPUs, summing to 8.6 min.", "r²SCAN single point, 9 runs: from 20 s (24 atoms, 100 k-points, cell with vacuum) to 2.1 min (48 atoms, 60 k-points, cell with vacuum) on 16 vCPUs, summing to 10 min.", "r²SCAN single point, 3 runs (6 atoms): from 62 s (1,700 k-points) to 1.8 min (1,920 k-points) on 4 vCPUs, summing to 4.3 min.", "Together these used 6.6 vCPU-hours.", "These runs were for 7 cuts of its faces together."]}}